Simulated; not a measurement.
{"formula": "CaLaCuTe2Se", "space_group": "Cmcm", "property": "refractive index and optical absorption", "method": {"name": "r²SCAN+rVV10 by independent particles, moved to HSE06's gap, without excitons, local fields, phonons or spin–orbit coupling", "program": "dft", "known_error": "In our tests on 54 crystals with direct gaps over 1.2 eV, it missed the refractive index measured below the gap by 3% on average, while Abbe numbers were about a quarter too high, and absorption near the edge was often only half the measured."}, "notes": ["If p, d or f levels of Te form a band edge, spin–orbit coupling mixes them, which can brighten a weak or forbidden transition, though not one that parity forbids, and can shrink the spread between polarisations. r²SCAN+rVV10 misplaces the f levels of La, so the transitions from or to them are unreliable.", "The onsets share the error of HSE06's gap. In our tests on 80 compounds of Cu or Ag, HSE06 missed the measured gap by 0.35 eV on average, and was usually too narrow.", "The remaining notes are on the crystal's structure and ground state.", "r²SCAN+rVV10 puts Cu's and Ag's filled d levels too high, so such a compound's gap is typically 0.6 to 1.1 eV too narrow, and can close."], "caution": "Some of these results are doubtful; see the notes after them.", "values": {"refractive_index_at_long_wavelengths": 2.91, "electronic_permittivity": 8.46, "refractive_index_at_589_nm": 3.44, "refractive_index_at_589_nm_by_polarisation": {"along a": 3.41, "along b": 3.53, "along c": 3.38}, "birefringence_at_long_wavelengths": 0.026, "birefringence_at_589_nm": 0.148, "abbe_number": null, "onset_of_direct_absorption_at_1_per_μm_eV": 1.79, "onset_above_band_gap_eV": 0.6, "onset_of_direct_absorption_at_10_per_μm_eV": 2.79, "direct_absorption_at_589_nm_per_μm": 4.6, "efficiency_of_an_ideal_solar_cell_0.5_μm_thick_by_direct_absorption_percent": 16.7}, "structure": {"cell": {"a": 4.265, "b": 13.949, "c": 11.228}, "sites": [["Ca", "4c", 0, 0.2677, 0.25], ["La", "4a", 0, 0, 0], ["Cu", "4c", 0, 0.5245, 0.25], ["Te", "8f", 0, 0.3461, 0.5806], ["Se", "4c", 0, 0.9223, 0.25]], "relaxed_in": "r²SCAN+rVV10", "starting_structure": "a calculated one from the Open Quantum Materials Database"}, "ground_state": {"method": "r²SCAN+rVV10", "program": "dft", "energy_above_hull_meV_per_atom": 106, "magnetic_order": "none"}, "notes_on_the_results": {"notes": ["Every transition is moved up by 0.34 eV, which makes the least direct gap 1.60 eV, as in HSE06. The band gap in HSE06 is 1.19 eV, and without phonons nothing is absorbed between the two.", "The transition across r²SCAN+rVV10's least direct gap, at Γ, is weak: its Kane energy 2|p|²/m is 0.16 eV, as a mean over polarisations (0.00 along a, 0.00 along b and 0.49 along c). The first transition at that point whose mean Kane energy is 1 eV or more lies 0.95 eV higher.", "Some polarisation reaches 1 per μm at 1.77 eV, and at 1.93 eV all of them do, a spread of 0.16 eV. By axis, it is first reached at 1.81 eV along a, 1.77 eV along b and 1.93 eV along c.", "Up to 9 eV, the mean ε₂, smoothed by 0.1 eV, has peaks of 12 at 3.8 eV and 9.2 at 5.6 eV.", "Light of 589 nm lies above the direct gap, so the index there is the real part of a complex one, which we haven't tested and which can change fast with the wavelength. The mean index rises by 0.2613 from 656 to 486 nm, for an Abbe number of 9.3, which doesn't count, since the crystal absorbs at or near those wavelengths.", "Sunlight (AM1.5G) offers 40.3 mA/cm² above the band gap of 1.19 eV, of which a film 500 nm thick on a mirror, with no reflection at its front, absorbs 20.6 by direct transitions. With only the radiative loss of a perfect absorber with that gap, a film's efficiency would be 16.7%. With so indirect a gap a real film also absorbs with a phonon's help, as silicon does, and could be far more efficient.", "Spin–orbit coupling, which is left out, narrows the least direct gap by 0.14 eV, and may move the onsets by as much."]}, "run_times": {"this_property": ["HSE06 single point with band energies (12 atoms, 81 k-points, bands at 5 k-points): 40 s on 16 vCPUs (AMD EPYC).", "HSE06 single point (12 atoms, 81 k-points): 37 s on 16 vCPUs (AMD EPYC).", "r²SCAN+rVV10 single point with independent-particle optics (12 atoms, 96 k-points, 182 bands, k·p interpolation between the k-points): 2.5 min on 4 vCPUs (AMD EPYC).", "r²SCAN+rVV10 single point with independent-particle optics (12 atoms, 96 k-points, 1 k-point for the optics, 53 empty bands): 55 s on 4 vCPUs (AMD EPYC).", "Together these used 34 vCPU-minutes."]}}